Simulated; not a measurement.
{"formula": "SnSi2S6", "space_group": "C2/c", "property": "orbital make-up of the electronic states", "method": {"name": "r²SCAN, with Löwdin's projections of the states", "program": "our DFT code", "known_error": "In our tests on 61 crystals, our DFT code and VASP agreed within 0.05 eV on a centre and 1 point on a share nine times in ten, but another choice of orbitals often changes a share by 10 to 60% of itself, and typically moves a centre by 0.1 eV, or by 0.3 for an early metal's d and 0.7 for a metal's p."}, "notes": ["Our DFT code projects the states on free atoms' orbitals, made orthogonal by Löwdin's method, and our own script averages over energy, so counts and shares are approximate.", "A shell's centre is the mean energy of the middle 80% of its filled states, over all its element's atoms, and its marks are the means around their 10% and 90% points. Its count includes its share of the bonds, so a formally empty shell has one too.", "Energies are from the valence-band top, and states are counted down to −17 eV. A shell may have gaps between its marks, so its centre is a mean and needn't be a level. Weight in a distant band can pull a mark far out, and the centre too.", "The shares of the highest filled and the lowest empty state are means over any states that are degenerate with them. Those within 0.3 eV can differ, since a flatter band nearby can outweigh that state.", "The rest of the states lies in shells that aren't named, such as most elements' outer s, or in no orbital, as between the atoms.", "These states are calculated without spin–orbit coupling, which would split Sn 5p.", "The remaining notes are on the crystal's structure and ground state.", "The gap in r²SCAN is typically 20 to 30% too narrow, by our tests."], "values": {"filled_shells": {"Sn 5s": {"electrons_per_atom": 1.2, "centre_eV": -8.2, "lower_mark_eV": -13.5, "upper_mark_eV": -4.5}, "Sn 5p": {"electrons_per_atom": 1.9, "centre_eV": null, "lower_mark_eV": null, "upper_mark_eV": -1.8}, "Si 3p": {"electrons_per_atom": 2.2, "centre_eV": null, "lower_mark_eV": null, "upper_mark_eV": -2.5}, "S 3p": {"electrons_per_atom": 4.6, "centre_eV": -2.37, "lower_mark_eV": -5.9, "upper_mark_eV": -0.5}}, "shares_within_0.3_eV_of_the_valence_band_top_percent": {"S 3p": 96, "Si 3p": 1, "Sn 5p": 1, "the rest": 3}, "shares_within_0.3_eV_of_the_conduction_band_bottom_percent": {"S 3p": 47, "Sn 5s": 31, "Si 3p": 10, "Sn 5p": 1, "the rest": 12}, "shares_of_the_highest_filled_state_percent": {"S 3p": 98, "Si 3p": 1, "the rest": 2}, "shares_of_the_lowest_empty_state_percent": {"S 3p": 49, "Sn 5s": 32, "Si 3p": 7, "the rest": 11}}, "structure": {"cell": {"a": 12.803, "b": 12.849, "c": 5.873, "beta": 116.48}, "sites": [["Sn", "4e", 0, 0.2083, 0.25], ["Si", "8f", 0.2139, 0.4216, 0.3216], ["S", "8f", 0.1083, 0.0889, 0.6005], ["S", "8f", 0.1281, 0.2883, 0.1004], ["S", "8f", 0.1582, 0.4342, 0.6126]], "relaxed_in": "r²SCAN", "starting_structure": "a calculated one from the Alexandria database"}, "ground_state": {"method": "r²SCAN", "program": "our DFT code", "energy_above_hull_meV_per_atom": 71, "magnetic_order": "none"}, "notes_on_the_results": {"notes": ["Part of Sn 5p lies far down, among the s bands, which pull its lower mark down to −12.8 eV, and can pull its centre too, which comes out at −5.49 eV, so neither is given as a value.", "Part of Si 3p lies far down, among the s bands, which pull its lower mark down to −13.0 eV, and can pull its centre too, which comes out at −6.69 eV, so neither is given as a value."]}, "run_times": {"this_property": ["Our DFT code, r²SCAN single point with density of states (18 atoms, 45 k-points, 539-point k-mesh for the density of states): 21 s on 16 vCPUs (AMD EPYC)."]}}